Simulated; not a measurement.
{"formula": "LaYO3", "space_group": "Ibca", "property": "elastic stiffness", "method": {"name": "r²SCAN, from the stresses under strains of about 1% with the atoms relaxed, at 0 K", "program": "dft", "known_error": "In our tests of r²SCAN on semiconductors and insulators without moments, the bulk modulus was typically 6% from the measured one (167 crystals), and the shear modulus 4%, mostly too high (57)."}, "notes": ["The constants are the independent ones, in Voigt's notation, with x along a and y in the plane of a and b.", "The first three moduli are a polycrystal's, as Hill's means of Reuss's and Voigt's bounds, and they give the sound speeds and the Debye temperature. The hydrostatic bulk modulus is a single crystal's, in the limit of zero pressure. The minimum conductivity is Cahill's estimate of what vibrations alone would carry in the same solid fully disordered, at high temperature, and isn't the crystal's.", "An elastically stable crystal can still have unstable vibrations.", "The remaining notes are on the crystal's structure and ground state.", "The gap in r²SCAN is typically 20 to 30% too narrow, by our tests."], "caution": "The crystal's structure or ground state is in some doubt; see the notes after the results.", "structure": {"cell": {"a": 10.971, "b": 10.992, "c": 11.023}, "sites": [["La", "8a", 0, 0, 0], ["La", "8d", 0.25, 0.2236, 0], ["Y", "8c", 0.2182, 0, 0.25], ["Y", "8e", 0, 0.25, 0.2779], ["O", "16f", 0.098, 0.142, 0.1342], ["O", "16f", 0.1308, 0.1037, 0.8497], ["O", "16f", 0.1404, 0.1262, 0.3907]], "relaxed_in": "r²SCAN", "starting_structure": "an ordered model of a disordered alloy, made by putting other elements into a structure from the Materials Project or the Crystallography Open Database and relaxing it with the learned potential PET-OMat"}, "values": {"bulk_modulus_GPa": 133, "shear_modulus_GPa": 52.2, "young_modulus_GPa": 139, "poisson_ratio": 0.33, "elastically_stable": true, "elastic_constants_GPa": {"C11": 185, "C12": 103, "C13": 106, "C22": 191, "C23": 107, "C33": 194, "C44": 61.0, "C55": 62.2, "C66": 57.0}, "density_g_per_cm3": 5.51, "hydrostatic_bulk_modulus_GPa": 133, "bulk_modulus_bounds_GPa": [133, 134], "shear_modulus_bounds_GPa": [51.4, 53.0], "universal_anisotropy_index": 0.15, "bulk_over_shear_modulus": 2.56, "young_moduli_along_x_y_z_GPa": [112, 116, 117], "linear_compressibilities_along_x_y_z_per_TPa": [2.71, 2.47, 2.32], "longitudinal_sound_speed_km_per_s": 6.07, "transverse_sound_speed_km_per_s": 3.08, "mean_sound_speed_km_per_s": 3.45, "debye_temperature_K": 402, "minimum_lattice_thermal_conductivity_W_per_m_K": 1.0}, "ground_state": {"method": "r²SCAN", "program": "dft", "energy_above_hull_meV_per_atom": 32, "magnetic_order": "none"}, "notes_on_the_results": {"notes": ["The remaining notes are on the crystal's structure and ground state.", "Another structure of this formula, one from the Materials Project in space group Pnma, lies 16 meV per atom below the crystal."]}, "run_times": {"this_property": ["r²SCAN relaxation in a fixed cell for the elastic constants, 7 runs (40 atoms, 3×3×3 k-mesh): from 19 s to 59 s (both of those: 5 steps) on 16 vCPUs, summing to 3.9 min."]}}